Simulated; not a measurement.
{"formula": "ScCr2GeS6", "space_group": "R3", "property": "Bader charges", "method": {"name": "r²SCAN, with Bader's analysis of the density", "program": "our DFT code", "known_error": "In our tests on over 100 crystals, our DFT code's and VASP's mean charges of an element differed by 0.01 e in the median, and by about 0.3 e at most, in perchlorates, where our DFT code's match a calculation with all the electrons."}, "notes": ["A Bader charge is not an oxidation state: in a salt it's usually smaller, and in an alloy it also counts how the atoms share the space.", "Our own script averages the atoms' charges, and gives any maximum of the density on a bond between two like atoms of a non-metal or metalloid to those atoms.", "Electrons between the atoms, as in an electride, count as an atom's unless the density has a maximum there.", "The remaining notes are on the crystal's structure and ground state.", "Without a U, r²SCAN can turn an insulating sulfide or selenide with moments into a metal, as r²SCAN did GaV₄S₈ in our tests, though most such metals had no gap in HSE06 either.", "r²SCAN can give a metal moments that are too large, or that the real one lacks, and can choose the wrong order."], "structure": {"cell": {"a": 6.211, "c": 16.659}, "sites": [["Sc", "3a", 0, 0, 0], ["Cr", "3a", 0, 0, 0.1944], ["Cr", "3a", 0, 0, 0.697], ["Ge", "3a", 0, 0, 0.5017], ["S", "9b", 0.0353, 0.3487, 0.7696], ["S", "9b", 0.044, 0.6922, 0.2666]], "relaxed_in": "r²SCAN", "starting_structure": "a calculated one from the Alexandria database"}, "values": {"mean_charges_e": {"Sc": 1.86, "Cr": 1.41, "Ge": 1.21, "S": -0.98}, "mean_basin_volumes_Å3": {"Sc": 10.1, "Cr": 9.9, "Ge": 13.0, "S": 23.8}}, "ground_state": {"method": "r²SCAN", "program": "our DFT code", "energy_above_hull_meV_per_atom": 116, "magnetic_order": "ferromagnetic"}, "run_times": {"this_property": ["Our DFT code, r²SCAN single point with Bader charges (10 atoms, 448 k-points, spin-polarised): 61 s on 16 vCPUs (Intel Xeon)."]}}